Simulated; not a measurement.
{"film": "amorphous Zr₂Al₂O₇", "gas": "He", "method": "Plane-wave PAW DFT in VASP 6.6.1, at Γ, in fixed periodic cells with one neutral molecule or atom of the gas. The learned potential PET-MAD-S 1.6, with D3, proposed the sites and paths, and chose the optimiser's steps. Any structure here was then relaxed on r²SCAN+rVV10's own forces, with a cutoff of 400 eV and VASP's standard PAW datasets for most non-metals. Those settings also gave the vibrations, and leave multiple bonds such as N₂'s about 1% too long. Energies are single points at those structures, with more accurate datasets and a cutoff of 600 eV, in r²SCAN+rVV10, rev-vdW-DF2, PBE0-D3(BJ) and r²SCAN. The last lacks long-range dispersion, and any of them may prefer another site or path than the first's. Spin is assumed to be absent. Energies have no zero-point or thermal term, unless they say so.", "cells": "The film is modelled by 6 periodic cells, with no surface, which were chosen from 8 for a low energy and a wide gap. First the learned potential PET-MAD-S 1.6 quenched them from the melt at a median of about 60 K/ps, with springs to keep hot anions from pairing. r²SCAN, in an earlier build of our DFT code, then aged each by keeping whichever of over 100 local disturbances lowered it, and r²SCAN+rVV10 relaxed it to zero stress. This case tried 5 of them, with their atoms relaxed again in VASP.", "check_against_measurements": "This case has no verdict of its own. r²SCAN+rVV10's medians, with zero-point energy, were compared with measurements by marks that were set beforehand. For He, Ne, H₂, O₂, Ar and N₂ in plain, melt-quenched amorphous SiO₂ they're 0.07 eV from silica glass's heats of solution on average, and five bind too strongly. That passes the mark of 0.1 eV, but is 64% of their mean size, so it shows little more than that they're small. SiO₂ of ordinary density that was built by bond switching does the same.", "known_errors": "These are in r²SCAN+rVV10, with percentages of the values' mean size. A case's cells scatter by 0.12 eV (33%) on average, as a standard deviation, so a median of five is itself rough. In cells of 22 films, nearly all of light elements, eight k-points, relaxing at the final settings, or single points in a second code (our DFT code) each moved the value by at most 0.006 eV (under 2%) on average, as did eight copies of the cell with one molecule, in the learned potential. A harder search from another seed found a site more than 0.05 eV lower in 1 of 30 cells, by 0.38 eV (57% of that one).", "film_alone": {"atoms_in_a_cell": {"Al": 20, "O": 70, "Zr": 20}, "density_g_per_cm3": 4.66, "median_gap_at_Γ_eV": {"r²SCAN+rVV10": 3.95, "rev-vdW-DF2": 3.5, "PBE0-D3(BJ)": 5.84, "r²SCAN": 3.97}}, "definitions": "A cell's energy of solution is that of moving one molecule or atom from the vacuum to the lowest site found in that cell, and is negative where it binds. The gas has to stay whole, with no new covalent bond, though it may bind to a metal's ion, and H₂O, NH₃, HF and H₂ to any cation. The potential relaxed it from dozens of starts in each cell, and r²SCAN+rVV10 from the lowest few of those. A real film also has rare sites that cells so small lack, which could hold the first of a gas more tightly. The gas's vibrations are harmonic, with the film held. One whose force constant is negative or under 0.05 eV/Å² is listed as soft, and is raised to that wherever it's used. The film's strain energy is that of its atoms as they stand, with the gas taken away, minus the relaxed film's. Two of the film's atoms count as bonded up to 0.33 Å beyond their covalent radii's sum, but not a metal to a metal, Si or Ge, nor two cations that only share an edge. A bond is listed as broken or made only if their distance also changes by more than 0.5 Å.", "cells_with_a_value": 5, "median_energy_of_solution_eV": {"r²SCAN+rVV10": 0.21, "rev-vdW-DF2": 0.25, "PBE0-D3(BJ)": 0.19, "r²SCAN": 0.27}, "methods_with_dispersion_agree": {"on_the_sign": true, "spread_eV": 0.06, "as_a_percent_of_r²SCAN+rVV10's": 29}, "r²SCAN+rVV10's_median_with_the_gas's_zero-point_energy_eV": 0.26, "by_cell": {"cell 1": {"energy_above_the_free_gas_eV": {"r²SCAN+rVV10": 0.5, "rev-vdW-DF2": 0.58, "PBE0-D3(BJ)": 0.47, "r²SCAN": 0.56}, "r²SCAN+rVV10": {"zero-point_energy_above_the_free_gas's_eV": 0.07, "gas's_wavenumbers_per_cm": [300, 370, 440], "nearest_contacts_Å": "He···O 2.30, He···O 2.34, He···Zr 2.42, He···Zr 2.45, He···O 2.46, He···O 2.47", "gas's_Bader_charge": -0.04, "from_its_centre_to_the_untouched_film's_nearest_atom_Å": 2.19, "film's_largest_move_Å": "O 0.16", "film's_strain_energy_eV": 0.07, "film's_bonds_changed": "none", "film's_atoms_within_4_Å_of_that_centre": "O -2.19 0.68 0.06; O 0.98 -2.05 0.58; Zr 2.14 0.46 -1.01; Zr -1.46 0.36 1.93; O 1.37 2.04 0.14; O 0.48 0.93 -2.24; O 0.40 0.30 2.55; O -1.40 -0.91 -2.16; O 1.43 -1.28 -2.06; O 2.66 -0.01 0.98; Zr -0.05 -2.64 -1.14; Al -2.38 0.56 -1.68; O -1.83 -1.59 1.77; Al 0.08 -0.49 -3.21; Zr 1.95 1.71 2.11; Al 2.68 -1.85 1.32; O -1.84 1.95 -2.59; Zr -0.05 -3.07 2.14; O -1.18 -3.57 0.39; Al -0.08 2.47 -2.87; Al 0.76 3.74 0.06; O -2.42 2.19 2.06"}}, "cell 2": {"energy_above_the_free_gas_eV": {"r²SCAN+rVV10": 0.48, "rev-vdW-DF2": 0.53, "PBE0-D3(BJ)": 0.48, "r²SCAN": 0.55}, "r²SCAN+rVV10": {"zero-point_energy_above_the_free_gas's_eV": 0.07, "gas's_wavenumbers_per_cm": [160, 360, 530], "nearest_contacts_Å": "He···O 2.32, He···O 2.32, He···Al 2.34, He···Al 2.41, He···O 2.46, He···O 2.54", "gas's_Bader_charge": -0.04, "from_its_centre_to_the_untouched_film's_nearest_atom_Å": 2.18, "film's_largest_move_Å": "O 0.15", "film's_strain_energy_eV": 0.06, "film's_bonds_changed": "none", "film's_atoms_within_4_Å_of_that_centre": "O 1.44 0.70 -1.68; O -2.18 0.59 0.53; Al -1.80 -1.04 1.08; Al 2.36 -0.30 -0.41; O 1.75 -1.64 0.54; O -0.93 -2.36 0.21; O -0.48 -1.07 2.27; O 2.15 1.02 0.96; O 0.07 2.62 -0.38; Al 1.07 2.34 1.02; Al 0.13 1.91 -2.06; Al -2.74 0.62 -1.17; O -0.09 -1.68 -2.59; O -1.63 1.57 -2.12; Zr 0.67 -2.73 1.60; Al -0.57 -2.89 -1.39; O -0.13 2.51 2.29; O -2.75 -0.91 -2.01; O 2.74 -1.44 -1.89; Zr 1.42 -0.51 -3.39; Zr -2.32 2.04 2.44; O 0.18 1.15 -3.80"}}, "cell 3": {"energy_above_the_free_gas_eV": {"r²SCAN+rVV10": 0.11, "rev-vdW-DF2": 0.15, "PBE0-D3(BJ)": 0.1, "r²SCAN": 0.17}, "r²SCAN+rVV10": {"zero-point_energy_above_the_free_gas's_eV": 0.05, "gas's_wavenumbers_per_cm": [200, 270, 300], "nearest_contacts_Å": "He···O 2.57, He···O 2.60, He···O 2.63, He···O 2.64, He···O 2.69, He···Al 2.73", "gas's_Bader_charge": -0.03, "from_its_centre_to_the_untouched_film's_nearest_atom_Å": 2.55, "film's_largest_move_Å": "O 0.03", "film's_strain_energy_eV": 0.01, "film's_bonds_changed": "none", "film's_atoms_within_4_Å_of_that_centre": "O 0.26 -2.40 0.85; O -1.44 0.76 2.03; O -1.14 -1.66 -1.69; O 1.81 1.83 0.60; O 1.46 0.74 -2.14; Al -2.46 -0.52 -1.06; O 2.50 -0.93 1.10; Zr 2.84 0.30 -0.53; O -1.06 2.67 -0.62; Al 0.55 2.91 0.09; O -2.47 -1.63 0.49; O -1.79 0.56 -2.37; Al -2.42 -0.73 1.97; Zr -0.08 -0.29 -3.29; O -3.24 0.84 -0.10; Zr -2.29 2.35 0.98; O 2.84 -1.60 -1.41; Zr -1.02 -3.38 -0.44; Zr 2.22 -2.86 0.12; O 1.15 0.50 3.43; Al -0.58 0.56 3.64; O -1.32 -1.42 3.21; Al 2.43 -0.77 2.89; O -0.15 3.50 1.62; O 0.92 -3.55 -1.33"}}, "cell 4": {"energy_above_the_free_gas_eV": {"r²SCAN+rVV10": 0.16, "rev-vdW-DF2": 0.2, "PBE0-D3(BJ)": 0.16, "r²SCAN": 0.23}, "r²SCAN+rVV10": {"zero-point_energy_above_the_free_gas's_eV": 0.05, "gas's_wavenumbers_per_cm": [230, 300, 330], "nearest_contacts_Å": "He···O 2.57, He···O 2.59, He···O 2.60, He···O 2.63, He···O 2.66, He···O 2.70", "gas's_Bader_charge": -0.03, "from_its_centre_to_the_untouched_film's_nearest_atom_Å": 2.54, "film's_largest_move_Å": "O 0.04", "film's_strain_energy_eV": 0.01, "film's_bonds_changed": "none", "film's_atoms_within_4_Å_of_that_centre": "O 1.84 1.26 1.27; O 0.33 -1.30 2.22; O -2.39 0.50 -0.91; O 0.98 0.10 -2.44; O -1.17 2.09 1.15; O 2.32 -1.37 -0.01; O -0.76 -1.89 -1.82; Al -2.53 1.07 0.77; Zr -2.41 -1.54 -0.67; Al 2.33 -0.69 -1.66; O -1.01 -2.81 0.59; O -2.59 -0.52 1.50; Zr 1.15 -2.65 1.00; O -0.84 2.55 -1.65; Zr 0.40 2.14 2.53; Al 0.42 1.84 -2.77; Al -0.38 -0.88 -3.23; O 3.21 0.76 -1.12; Al -0.85 3.47 -0.11; Zr 2.50 2.57 -0.19; O -1.17 0.72 -3.39; Zr -1.58 -2.07 2.58; O 0.81 3.51 0.71; Al -2.36 1.72 -2.44; Zr 3.69 0.10 1.12"}}, "cell 5": {"energy_above_the_free_gas_eV": {"r²SCAN+rVV10": 0.21, "rev-vdW-DF2": 0.25, "PBE0-D3(BJ)": 0.19, "r²SCAN": 0.27}, "r²SCAN+rVV10": {"zero-point_energy_above_the_free_gas's_eV": 0.05, "gas's_wavenumbers_per_cm": [240, 270, 340], "nearest_contacts_Å": "He···O 2.38, He···O 2.55, He···O 2.56, He···O 2.58, He···O 2.70, He···O 2.83", "gas's_Bader_charge": -0.03, "from_its_centre_to_the_untouched_film's_nearest_atom_Å": 2.29, "film's_largest_move_Å": "O 0.11", "film's_strain_energy_eV": 0.02, "film's_bonds_changed": "none", "film's_atoms_within_4_Å_of_that_centre": "O -0.07 -0.06 -2.38; O 2.31 -0.92 0.58; O 0.37 1.88 1.70; O -0.71 -2.31 0.90; O -2.28 0.92 1.12; O -0.72 2.58 -0.92; Zr 2.24 1.18 1.29; Zr -1.98 -1.02 1.85; Zr -2.47 1.53 -0.84; O -2.69 -0.32 -1.47; O 1.80 2.56 -0.22; Al -1.33 1.96 2.29; Al 0.26 3.34 0.49; O -0.97 0.36 3.29; O 3.16 0.04 -1.66; Zr -1.46 -1.21 -3.04; Zr 1.77 -0.38 -3.21; O 0.63 -1.78 3.22; O -2.01 -2.76 -1.69; O 2.51 0.00 3.01; O 1.73 1.82 -3.08; Zr 2.59 -1.94 2.33"}}}, "run_times": ["r²SCAN+rVV10 relaxation and vibrations of the free gas, in VASP (1 atoms): 45 s on 16 vCPUs (AMD EPYC).", "single points in r²SCAN+rVV10, then rev-vdW-DF2, then r²SCAN, then PBE0-D3(BJ), in VASP, 16 runs (1 to 111 atoms): 185 to 4,006 s each on 16 vCPUs (AMD EPYC, Intel Xeon).", "r²SCAN+rVV10 relaxation of the film alone, in VASP, 8 runs (110 atoms): 166 to 391 s each on 16 vCPUs (AMD EPYC, Intel Xeon).", "the search for sites and paths with the learned potential PET-MAD-S 1.6, 5 runs (111 atoms): 1,859 to 3,111 s each on 16 vCPUs (AMD EPYC, Intel Xeon).", "r²SCAN+rVV10 relaxation of the gas at a site, in VASP, 17 runs (111 atoms): 152 to 368 s each on 16 vCPUs (AMD EPYC, Intel Xeon).", "r²SCAN+rVV10 search for the saddle at a top, in VASP, 44 runs (111 atoms): 280 to 1,939 s each on 16 vCPUs (AMD EPYC, Intel Xeon).", "r²SCAN+rVV10 relaxations from both sides of the highest top, in VASP, 5 runs (111 atoms): 1,486 to 1,910 s each on 16 vCPUs (AMD EPYC).", "single points in r²SCAN+rVV10, in VASP, 10 runs (110 atoms): 293 to 459 s each on 16 vCPUs (AMD EPYC, Intel Xeon).", "r²SCAN+rVV10 vibrations of the gas in the held film, in VASP, 10 runs (111 atoms): 329 to 566 s each on 16 vCPUs (AMD EPYC, Intel Xeon)."]}